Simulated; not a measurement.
{"formula": "Sr2YTaO6", "space_group": "C2/m", "property": "effective masses", "method": {"name": "r²SCAN without spin–orbit coupling or phonons, as the bare bands' conductivity masses, averaged over each edge's carriers at 300 K", "program": "The DFT code and BoltzTraP2 26.3.1", "known_error": "We have no test on bands as narrow as its holes', whose masses depend strongly on the functional, and whose real carriers often hop as small polarons, while in our tests the electrons' masses of 12 semiconductors were 8% off HSE06's."}, "notes": ["A carrier's mass is the harmonic mean over directions.", "The distance to the next band is the least at one k-point, among the states within 0.1 eV of the edge.", "Coordinates of k are in the reciprocal axes of the conventional cell.", "The remaining notes are on the crystal's structure and ground state.", "In a wide-gap oxide of Ti, V, Nb, Ta, Mo or W, the gap in r²SCAN is typically 0 to 15% below the measured edge of absorption, by our tests."], "values": {"electron_mass_mₑ": 0.78, "electron_masses_by_direction_mₑ": {"along b": 0.5, "at 3° from c": 0.62, "at 3° from the normal to the bc plane": 4.8}, "electron_density_of_states_mass_mₑ": 1.1, "effective_density_of_conduction_states_at_300_K_per_cm3": 2.7e+19, "conduction_bottom_at": "Γ", "distance_to_the_next_conduction_band_eV": 0.2, "hole_mass_mₑ": 3.2, "hole_masses_by_direction_mₑ": {"at 13° from c": 2.2, "along b": 3.5, "at 13° from the normal to the bc plane": 5.0}, "hole_density_of_states_mass_mₑ": 8.6, "effective_density_of_valence_states_at_300_K_per_cm3": 6.3e+20, "valence_top_at": "zone-boundary point k = (1, 0, 0)", "distance_to_the_next_valence_band_eV": 0.04}, "structure": {"cell": {"a": 10.05, "b": 5.848, "c": 5.878, "beta": 125.07}, "sites": [["Sr", "4i", 0.2481, 0, 0.7352], ["Y", "2a", 0, 0, 0], ["Ta", "2d", 0, 0.5, 0.5], ["O", "4i", 0.2665, 0, 0.1781], ["O", "8j", 0.0493, 0.2617, 0.316]], "relaxed_in": "r²SCAN", "starting_structure": "a calculated one from the Alexandria database"}, "ground_state": {"method": "r²SCAN", "program": "dft", "energy_above_hull_meV_per_atom": 7, "magnetic_order": "none"}, "notes_on_the_results": {"notes": ["The remaining notes are on the crystal's structure and ground state.", "The crystal lies 7 meV per atom above another structure of this formula, a measured one (COD 2100266) in space group P2_1/c."]}, "run_times": {"this_property": ["r²SCAN single point with band energies (10 atoms, 4×4×4 k-mesh, bands at 100 k-points): 13 s on 4 vCPUs (AMD EPYC).", "r²SCAN single point with band energies, 4 runs (10 atoms, 4×4×4 k-mesh): from 7 s (bands at 294 k-points) to 10 s (bands at 320 k-points) on 16 vCPUs (AMD EPYC), summing to 33 s.", "BoltzTraP2, band interpolation and Boltzmann transport (10 atoms, 9 bands, 625 irreducible k-points): 10 s on 4 vCPUs (AMD EPYC).", "Together these used 10 vCPU-minutes."]}}